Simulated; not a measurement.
{"formula": "Na3LiU2S6", "space_group": "C2/m", "property": "plasma frequency and Fermi velocity", "method": {"name": "r²SCAN", "program": "The DFT code and BoltzTraP2 26.3.1", "known_error": "In our tests on 28 metals, its plasma frequencies missed the measured ones by 13% in the median and were mostly too high, most of all in the magnets Fe and FeSn, at 1.7 and 2.6 times the measured."}, "notes": ["BoltzTraP2 interpolated the bands from 1672 irreducible k-points. The sums over the Fermi surface are at 300 K, without spin–orbit coupling. The plasma frequency is Drude's, unscreened. All electrons are taken to have one mean free path λ, which isn't calculated. Correlations that make electrons heavier are left out.", "In reality an actinide's 5f bands are much changed by spin–orbit coupling and by correlation, which are left out, so these figures are only a rough guide wherever those bands reach the Fermi level.", "These are the figures of the magnetic order that is given, and can change much with that order.", "The remaining notes are on the crystal's structure and ground state.", "A partly filled 5f shell has several states in r²SCAN, and a calculation can end in one that is up to 0.1 eV per atom above the lowest, with another gap and another ranking of the magnetic orders.", "The ground state's moments on uranium are the spins alone, without the orbital moments that spin–orbit coupling brings. The real moments on uranium, and their order, may be quite different, or they may vanish.", "r²SCAN puts the filled 5f levels of uranium too high and the empty ones too low, which can close a gap, and then makes its magnetic order unreliable.", "The ground state's two gaps alone don't show whether spin–orbit coupling has inverted the bands.", "r²SCAN can give a metal moments that are too large, or that the real one lacks, and can choose the wrong order."], "caution": "Some of these results are doubtful; see the notes after them.", "structure": {"cell": {"a": 6.898, "b": 11.937, "c": 6.955, "beta": 109.3}, "sites": [["Na", "2a", 0, 0, 0], ["Na", "4g", 0, 0.3387, 0], ["Li", "2d", 0, 0.5, 0.5], ["U", "4h", 0, 0.1672, 0.5], ["S", "4i", 0.2306, 0, 0.7276], ["S", "8j", 0.2488, 0.3272, 0.727]], "relaxed_in": "r²SCAN", "starting_structure": "a calculated one, made by putting other elements into a structure from the Materials Project or the Crystallography Open Database and relaxing it with the learned potential PET-OMat"}, "values": {"plasma_frequency_eV": 0.4, "rms_fermi_velocity_1e5_m_per_s": 1.02, "resistivity_times_mean_free_path_1e-16_ohm_m2": 336, "lowest_plasma_frequency_eV": 0.13, "highest_plasma_frequency_eV": 0.52, "resistivity_times_mean_free_path_along_best_axis_1e-16_ohm_m2": 203, "resistivity_times_mean_free_path_along_worst_axis_1e-16_ohm_m2": null, "spin_polarisation_of_current_percent": 100}, "ground_state": {"method": "r²SCAN", "program": "dft", "energy_above_hull_meV_per_atom": 3, "magnetic_order": "ferromagnetic", "kind_of_order_is_decided_in_this_method": false}, "notes_on_the_results": {"notes": ["The plasma frequency is 0.52 eV along b, 0.44 along a and 0.13 normal to the ab plane, with a root mean square of 0.40.", "The resistivity times λ is 203 × 10⁻¹⁶ Ω m² along b, 277 along a and 2700 normal to the ab plane, with a harmonic mean of 336. A product of over 999 isn't given as a value, since it is only rough, and the k-mesh's noise can make it far too low.", "The mean plasma frequency is 0.40 eV for the majority spin and 0.00 eV for the minority spin, which add in squares. In these sums the two spins have 0.13 and 0.00 states per eV and atom. With one relaxation time, the current's spin polarisation is 100%, in favour of the majority spin.", "A plasma frequency under 0.2 eV may be mostly the k-mesh's noise.", "In this method it has few carriers, whose number rests on a slight overlap of the bands, so these figures are only rough.", "The remaining notes are on the crystal's structure and ground state.", "The magnetic order is undecided, since the lowest states are too close to rank with confidence.", "The ground state's bands, in r²SCAN, touch or overlap only slightly, and that functional can close a real gap."]}, "run_times": {"this_property": ["r²SCAN single point with band energies, 8 runs (12 atoms, 384 k-points, spin-polarised): from 42 s (bands at 228 k-points) to 1.9 min (bands at 836 k-points) on 16 vCPUs (Intel Xeon), summing to 10 min.", "BoltzTraP2, band interpolation and Boltzmann transport, 4 runs (12 atoms, 4 bands): from 2 s (84 irreducible k-points) to 11 s (1,672 irreducible k-points) on 4 vCPUs (Intel Xeon), summing to 18 s.", "Together these used 2.8 vCPU-hours."]}}